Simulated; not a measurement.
{"formula": "Na3GaF6", "space_group": "P2_1/c", "property": "Bader charges", "method": {"name": "r²SCAN, with Bader's analysis of the density", "program": "our DFT code", "known_error": "In our tests on over 100 crystals, our DFT code's and VASP's mean charges of an element differed by 0.01 e in the median, and by about 0.3 e at most, in perchlorates, where our DFT code's match a calculation with all the electrons."}, "notes": ["A Bader charge is not an oxidation state: in a salt it's usually smaller, and in an alloy it also counts how the atoms share the space.", "Our own script averages the atoms' charges, and gives any maximum of the density on a bond between two like atoms of a non-metal or metalloid to those atoms.", "The remaining notes are on the crystal's structure and ground state.", "The gap of a halide in r²SCAN is typically 25 to 35% too narrow, by our tests."], "values": {"mean_charges_e": {"Na": 0.91, "Ga": 2.19, "F": -0.82}, "mean_basin_volumes_Å3": {"Na": 8.1, "Ga": 6.4, "F": 15.0}}, "structure": {"cell": {"a": 5.418, "b": 5.68, "c": 9.478, "beta": 124.32}, "sites": [["Na", "2a", 0, 0, 0], ["Na", "4e", 0.2255, 0.0613, 0.7449], ["Ga", "2d", 0.5, 0, 0.5], ["F", "4e", 0.1636, 0.1774, 0.4479], ["F", "4e", 0.2608, 0.7232, 0.4281], ["F", "4e", 0.3928, 0.0547, 0.2745]], "relaxed_in": "r²SCAN", "starting_structure": "a calculated one from the Open Quantum Materials Database"}, "ground_state": {"method": "r²SCAN", "program": "our DFT code", "energy_above_hull_meV_per_atom": 0, "magnetic_order": "none"}, "run_times": {"this_property": ["Our DFT code, r²SCAN single point with Bader charges (20 atoms, 160 k-points): 9 s on 16 vCPUs (AMD EPYC)."]}}